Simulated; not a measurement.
{"formula": "Y2O2Te", "space_group": "I4/mmm", "property": "point defect", "of": {"defect": "Mg on Y's site"}, "method": {"name": "r²SCAN supercell at one k-point, searched from several starting structures in PBEsol, relaxed in VASP, given its energies by single points in our DFT code, corrected for its size, and set against HSE06's band edges", "program": "VASP 6.6.1 for the supercells' structures, with our DFT code for their energies, our DFT code for the band edges and the permittivity, and pydefect 0.10.1 for the correction", "known_error": "Twenty-four acceptors' levels were 0.26 eV from measured ones on average, and mostly too deep, and localised holes were up to 0.8 eV too deep; formation energies were 0.5 eV off for Schottky and Frenkel pairs, nearly all in halides, and a like calculation of neutral oxygen vacancies was 0.8 eV off. All those tests but the oxygen vacancies' had VASP's energies for the supercells, and not our DFT code's. The cells weren't relaxed again in our DFT code, which would usually change the energies only slightly."}, "notes": ["Charges from +1 to −1 were calculated, in a supercell of 60 atoms whose images lie 11.1 Å apart. There, at one mean-value k-point, away from Γ, VASP relaxed eight defect structures with PBEsol, and then, with r²SCAN, the best at each charge that the defect held. A relaxation stops, often at its first step in the second functional, once it is predicted to gain under 4 meV more in the first or 8 meV in the second, and that gain is counted. One that runs out of steps may have up to 50 meV left. The size correction (after Kumagai and Oba) uses a static permittivity of 14 to 28 by axis.", "Only the nearest neighbours are listed, so longer bonds may be left out.", "The remaining notes are on the crystal's structure and ground state.", "The gap in r²SCAN is typically 20 to 30% too narrow, by our tests."], "caution": "Some of these results are doubtful; see the notes after them.", "values": {"host_band_gap_eV": 1.65, "stable_charges": [0, -1], "further_charges_may_be_stable": true, "transition_levels": [{"charges": "0/-1", "above_valence_band_eV": 0.37, "below_conduction_band_eV": 1.28}], "formation_energy_with_fermi_level_at_valence_band_top_eV": {"0": 1.03, "-1": 1.4}, "formation_energy_with_fermi_level_in_mid_gap_eV": 0.58, "growth_for_these_energies": {"favours_the_defect": "most", "chemical_potentials_from_elements_at_0_K_eV": {"Mg": -2.14, "Y": -4.33}, "in_equilibrium_with": ["elemental Te", "solid MgO from the Materials Project"]}, "unpaired_electrons": {"0": 1, "-1": 0}}, "structure": {"cell": {"a": 3.924, "c": 12.464}, "sites": [["Y", "4e", 0, 0, 0.3367], ["O", "4d", 0, 0.5, 0.25], ["Te", "2a", 0, 0, 0]], "relaxed_in": "r²SCAN", "starting_structure": "a calculated one from the Materials Project"}, "ground_state": {"method": "r²SCAN", "program": "our DFT code", "energy_above_hull_meV_per_atom": 0, "magnetic_order": "none"}, "notes_on_the_results": {"notes": ["Aligned by the mean electrostatic potential, HSE06's valence-band top lies 0.23 eV below r²SCAN's, and its conduction-band bottom 0.01 eV below r²SCAN's, whose gap is 1.43 eV with the supercell's settings. These values leave out spin–orbit coupling, which narrows the ground state's gap by 0.02 eV. Unless it is said below, a deep level stays put while those edges move, so its depth changes by that edge's shift.", "The formation energies and levels are from single points in our DFT code with r²SCAN, at the same k-point, on the structures that VASP relaxed: the perfect cell's and the defect's at charges of +1 and −1, and also as the trapped hole distorts it. The elements' energies are our DFT code's too, as the chemical potentials are. The structures, the spins, the orbitals that decide which states count and the relaxation that follows a capture are VASP's. So are r²SCAN's own gap and band edges above.", "At the level (0/−1) the hole is localised on a pair of Te that were 3.86 Å apart, though it is at the point of spreading. Its energy is taken from the orbital that it empties, in the distorted cell with that orbital filled, since r²SCAN would spread it out, and moves with the valence-band top from r²SCAN to HSE06. In our tests holes that spread this far over their neighbours came out 0.2 to 0.3 eV too deep in a cell of the usual size. It isn't known whether the defect can turn positive, since no starting structure put a second hole into the first one's distortion.", "At a charge of −1, it has 4 O at 2.03 Å, where Y had 4 O at 2.24 Å, and lies 0.6 Å off the site. At a charge of 0 the defect has the localised hole. It is shared by two Te, which close from 3.86 to 3.55 Å and hold 26% and 24% of its orbital.", "The following capture's numbers are only for information, and aren't settled, since the carrier is loosely trapped, and in GaN such a one's emission came out 0.8 eV too low. At a charge of 0 the defect can capture an electron from the conduction-band bottom, which frees 1.28 eV. The atoms then move, by 6.2 amu^½ Å in mass-weighted distance, and give 0.46 eV to phonons, so the emission peaks at 0.82 eV. Of that relaxation, 0.18 eV is the correction for the cell's size, mostly for the ions' polarisation beyond it. The motion and its forces are only those within the cell. By the forces that set off that motion, the phonons' mean energy is 19 meV, and so the Huang–Rhys factor is 24. That makes the band 0.22 eV wide at half its height in the cold, and 0.37 eV at 300 K. The two states' parabolas cross 0.37 eV up, which is the classical barrier to capture without light. Any error in HSE06's gap passes into these energies.", "These further numbers aren't settled. A state at a charge of +1 isn't counted, since this method can't put a further, loosely held hole on the same footing as the trapped first one. If it is counted, then by r²SCAN's own states, at +1 and −1, without the trapped one, (+1/−1) lies 0.24 eV above the valence-band top.", "O₂ is taken as no richer than at 1000 K and 1 bar, and all else is at 0 K. With the Fermi level less than 0.25 eV below the conduction-band bottom its energy is below zero, so it would form until it had pushed the Fermi level back."]}, "run_times": {"this_property": ["Our DFT code, r²SCAN single point (5 atoms, 100 k-points): 4 s on 4 vCPUs (AMD EPYC).", "Our DFT code, HSE06 single point with band energies (5 atoms, 147 k-points, bands at 4 k-points): 6.1 min on 16 vCPUs (AMD EPYC).", "Our DFT code, r²SCAN single point with band energies (5 atoms, 243 k-points, bands at 4 k-points): 5 s on 4 vCPUs (AMD EPYC).", "Our DFT code, r²SCAN DFPT Γ-point phonons, permittivity and Born charges with their ground state (5 atoms, 147 k-points, further k-points of its own for the field's response): 34 s on 4 vCPUs (AMD EPYC).", "pydefect, finite-size charge corrections, 13 runs: 2 to 7 s each on 4 vCPUs, summing to 49 s.", "Our DFT code, r²SCAN single point, 4 runs (60 atoms, 1 k-point): from 19 s to 58 s (both of those: charged cell) on 4 vCPUs (Intel Xeon), summing to 2.8 min.", "Our DFT code, r²SCAN single point with band energies (5 atoms, 243 k-points, bands at 22 k-points): 9 s on 4 vCPUs (Intel Xeon).", "Its runs, timed or not, include those on the perfect crystal, and any on an element, but not those behind its hull of competing phases."]}}